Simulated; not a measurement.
{"formula": "AgCu2F8", "space_group": "I222", "property": "band gap and magnetic moments under pressure", "method": {"name": "r²SCAN, from cells of slightly less and more volume with the shape and atoms relaxed, at 0 K", "program": "dft", "known_error": "In our tests of r²SCAN on nine mostly stiff crystals without moments, the gap's dE/d ln V was on average 1.0 eV from the measured one and its dE/dP 7 meV per GPa, though a soft crystal's error per GPa can be many times that, and those tests say nothing of a magnet's slopes."}, "notes": ["The remaining notes are on the crystal's structure and ground state.", "r²SCAN can choose the wrong magnetic order, or give one to a crystal that really has none."], "caution": "Some of these results are doubtful; see the notes after them.", "values": {"gap_slope_with_pressure_meV_per_GPa": null, "gap_slope_with_log_volume_eV": null, "least_direct_gap_slope_with_log_volume_eV": null, "log_moment_slope_with_log_volume": null, "hydrostatic_bulk_modulus_GPa": null}, "structure": {"cell": {"a": 5.2, "b": 5.205, "c": 10.534}, "sites": [["Ag", "2a", 0, 0, 0], ["Cu", "4j", 0, 0.5, 0.2707], ["F", "8k", 0.1743, 0.3301, 0.8447], ["F", "8k", 0.1858, 0.3451, 0.6111]], "relaxed_in": "r²SCAN", "starting_structure": "a calculated one from the Alexandria database"}, "ground_state": {"method": "r²SCAN", "program": "dft", "energy_above_hull_meV_per_atom": 132, "band_gap_eV": 0.49, "magnetic_order": "ferromagnetic", "kind_of_order_is_decided_in_this_method": false}, "notes_on_the_results": {"notes": ["Under pressure the cell's shape doesn't follow smoothly, so the numbers that follow may be far off, and don't count as results. With 2% less and more volume (steps of 0.02 in ln V), and the shape and atoms relaxed, in the same magnetic order, the pressure changes by +0.75 and −0.64 GPa, which is a bulk modulus of 34.6 GPa. Each 1% of volume changes a by 0.13%, b by 0.52% and c by 0.35%. The r²SCAN gap changes by −57 meV when squeezed and by +56 meV when stretched, so dE/d ln V is 2.83 eV and dE/dP is −81.6 meV per GPa. The gap stays direct, so the least direct gap has nearly the same slope. The integral of the spin density's size, which is 0.10 μB per atom, changes by −0.50% when squeezed and by +0.56% when stretched, so d ln m/d ln V is 0.27. The net moment doesn't change.", "Its elastic constants didn't settle whether the structure is mechanically stable, and these results are for it with its symmetry kept.", "The remaining notes are on the crystal's structure and ground state.", "The crystal's relaxation began in space group I422 with 11 atoms in the primitive cell, and didn't keep that symmetry.", "Another structure of this formula, one built by analogy with a form of AgAu₂F₈, in space group P2_1/c, lies 25 meV per atom below the crystal.", "The magnetic order is undecided, since the lowest states are too close to rank with confidence.", "The gap depends on the order: in r²SCAN and on the same k-points, another state, with opposed spins and no net moment, has a gap that is 0.11 eV wider.", "Without a U, the gap in r²SCAN of a compound with moments on an open d shell can be several times too narrow."]}, "run_times": {"this_property": ["r²SCAN relaxation in a fixed cell, 8 runs (22 atoms, 144 k-points, spin-polarised): from 33 s (1 step) to 1.8 min (5 steps) on 16 vCPUs (Intel Xeon), summing to 8.9 min.", "r²SCAN single point, 2 runs (11 atoms, 245 k-points, spin-polarised): 27 s each on 4 vCPUs (Intel Xeon).", "r²SCAN single point with band energies, 3 runs (11 atoms, 245 k-points, spin-polarised): from 14 s (bands at 32 k-points) to 17 s (bands at 33 k-points) on 16 vCPUs (Intel Xeon), summing to 47 s.", "Together these used 2.6 vCPU-hours."]}}